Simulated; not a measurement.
{"series": "HF through openings in monolayer 1H-MoS₂", "what_changes": "the opening", "about": "These values are gathered from the members' own records, and the series may have further members that aren't given here. A pair of members is compared in the methods that have both. The methods disagree on it if two put it in opposite orders, each by more than any stated margin, and it's otherwise too close to tell if one is within that margin. Signs are counted likewise. A percentage is null where the mean size is within the margin. Agreement between methods doesn't show that they're right.", "quantities": [{"quantity": "the lowest unbonded minimum that was found at the opening before any hump of the way through, from above, over the free gas and the empty sheet (negative where it binds), in eV", "methods_and_checks": ["Plane-wave PAW DFT in VASP 6.6.1, on a neutral, free-standing sheet. r²SCAN+rVV10 (in TaS₂ and NbS₂, rev-vdW-DF2) relaxed the minima and paths, which the learned potential PET-MAD-S 1.6 proposed, and the other functionals are single points at its structures. Energies are static, with no zero-point terms. This kind missed four of its five marks against measurements, in r²SCAN+rVV10, one of them only for want of two rates. The barriers out of bilayer silica's cage for Ar, Kr and Xe are 1% under, 11% over and 22% over those that we infer from release temperatures on Ru (Zhong et al., Adv. Funct. Mater. 29, 1806583), so their rise from Ar to Xe is 57% too steep. Ten wells on graphene are 19% deeper in all than values scaled from graphite's, and neon's twice as deep. Three wells' heights are within 4%. Of twelve measured limits on rates through perfect sheets, ten are met, and for two we have no rate. We found no measured barrier for a known vacancy, boundary or hole, so those are unchecked. The search can miss a lower path or minimum. Eight random cases were searched again, harder and from another seed: seven gave the same within 2 meV, and one a top 16% higher. In cells 1.8 times as large, three cases on graphene and h-BN had tops and wells within 7%. The other functionals are at the main one's lattice constant, so part of their spread is strain. In graphene and h-BN, RPBE gains about 0.8 eV for each Å by which the sheet's bonds lengthen in all, which can be most of a low barrier, and rev-vdW-DF2 a third of that. On the chalcogenides that turns the relaxations' noise into up to 0.01 eV, or all of helium's well. "], "members": [{"member": "a 21.8° tilt boundary of pentagons and heptagons, with S–S bonds", "r²SCAN+rVV10": -0.204, "HSE06+D3(BJ)": -0.181, "rev-vdW-DF2": -0.177, "RPBE+D3(0)": -0.155}, {"member": "no defect", "r²SCAN+rVV10": -0.163, "HSE06+D3(BJ)": -0.174, "rev-vdW-DF2": -0.152, "RPBE+D3(0)": -0.15}, {"member": "one Mo vacancy", "r²SCAN+rVV10": -0.281, "HSE06+D3(BJ)": -0.289, "rev-vdW-DF2": -0.262, "RPBE+D3(0)": -0.26}, {"member": "one S vacancy in the upper face", "r²SCAN+rVV10": -0.234, "HSE06+D3(BJ)": -0.227, "rev-vdW-DF2": -0.202, "RPBE+D3(0)": -0.239}, {"member": "two S vacancies, one in each face and as close as they can be", "r²SCAN+rVV10": -0.226, "HSE06+D3(BJ)": -0.217, "rev-vdW-DF2": -0.193, "RPBE+D3(0)": -0.227}, {"member": "a vacancy of one Mo and three of its S neighbours (cut from the upper face)", "r²SCAN+rVV10": -0.23, "HSE06+D3(BJ)": -0.192, "rev-vdW-DF2": -0.159, "RPBE+D3(0)": -0.146}, {"member": "a hole of one ring (three Mo and three S columns)"}], "agreement": {"margin": 0.02, "all methods": {"on_each_member's_sign": {"agree": 6, "disagree": 0}, "on_each_pair's_order": {"agree": 8, "disagree": 0, "too_close_to_tell": 7}}, "HSE06+D3(BJ) against r²SCAN+rVV10": {"on_each_member's_sign": {"agree": 6, "disagree": 0}, "on_each_pair's_order": {"agree": 9, "disagree": 0, "too_close_to_tell": 6}, "mean_difference": 0.00967, "mean_absolute_difference_as_percent_of_the_mean_size": 7.2, "mean_absolute_difference_in_changes_between_members_as_percent_of_their_mean_size": 49.7}, "rev-vdW-DF2 against r²SCAN+rVV10": {"on_each_member's_sign": {"agree": 6, "disagree": 0}, "on_each_pair's_order": {"agree": 9, "disagree": 0, "too_close_to_tell": 6}, "mean_difference": 0.0322, "mean_absolute_difference_as_percent_of_the_mean_size": 14.4, "mean_absolute_difference_in_changes_between_members_as_percent_of_their_mean_size": 50.7}, "RPBE+D3(0) against r²SCAN+rVV10": {"on_each_member's_sign": {"agree": 6, "disagree": 0}, "on_each_pair's_order": {"agree": 9, "disagree": 0, "too_close_to_tell": 6}, "mean_difference": 0.0268, "mean_absolute_difference_as_percent_of_the_mean_size": 12.9, "mean_absolute_difference_in_changes_between_members_as_percent_of_their_mean_size": 88.2}}}]}